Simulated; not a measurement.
{"property": "how strain changes a point defect's energies", "host": "fluorite-type CoSi2", "formula": "CoSi2", "defect": "Ge on a site of Si", "symbol": "Ge_Si", "method": "Plane-wave PAW DFT, in a supercell of 96 sites with 6×6×6 k-points, Methfessel–Paxton smearing of 0.2 eV and the defect's own symmetry, at 0 K and without vibrations, dispersion or spin–orbit coupling. It started on that site and was rattled and relaxed, and no other site was searched. PBEsol relaxed the atoms to 0.005 eV/Å without strain, and to 0.01 at each strain of the series. r²SCAN and RPBE each moved the atoms again, without strain. Each method has its own lattice and elastic constants, and its cutoff's middle is 390 eV in PBEsol, 570 eV in r²SCAN and 390 eV in RPBE. Each relaxed cell was searched for lower electronic states of that symmetry. A strained one starts from the unstrained structure and magnetic order, so another form may come lower under strain. Dipoles come from the stress less the perfect supercell's, averaged over the defect's own symmetry.", "known_error": "On about 4×4×4 k-points the main method (PBEsol, or RPBE in Fe, Co and Ni) missed 63 measured volumes of solutes and vacancies in elemental metals by just over 25% of their mean size on average, with every clear sign right, which narrowly fails a mark that was set beforehand. It was worst in iron and for both vacancies that were checked, whose contractions came out about twice the measured ones. No compound was checked. The series' departures from straight lines depend on the k-mesh, and are unsure.", "definitions": "Strain and stress are positive in tension. The conventional cell's a lies along x and its b in the plane of x and y, and tensors are listed as xx, yy, zz, yz, xz and xy. The elastic dipole is minus the formation energy's slope in the strain, with the atoms' chemical potentials fixed. The relaxation volume is that energy's slope in the pressure, where 1 Å³ is 6.24 meV/GPa. It's the crystal's change of volume at a fixed number of sites. An atom's listed neighbours are only its nearest, and may leave out bonds that are over about a tenth longer. Under biaxial strain the crystal is a film on the named plane with a free face, and under uniaxial stress a bar along the named direction with free sides, both by linear elasticity.", "notes": [], "host_crystal": {"space_group": "Fm-3m", "a_b_c_Å": {"PBEsol": [5.312, 5.312, 5.312], "r²SCAN": [5.315, 5.315, 5.315], "RPBE": [5.391, 5.391, 5.391]}, "volume_per_atom_Å3": {"PBEsol": 12.49, "r²SCAN": 12.51, "RPBE": 13.05}, "bulk_modulus_GPa": {"PBEsol": 194, "r²SCAN": 197, "RPBE": 171}, "elastic_constants_in_PBEsol_GPa": {"C11": 263, "C12": 160, "C44": 96}}, "structure_in_PBEsol": {"point_group_within_0.04_Å": "-43m", "in_words": "One Ge has 4 Co at 2.34 Å, and lies on a site of Si, which in the perfect crystal has 4 neighbours at a mean 2.30 Å.", "nearest_atoms_Å": ["Ge 0.00 0.00 0.00", "Co -1.35 -1.35 -1.35", "Co -1.35 1.35 1.35", "Co 1.35 1.35 -1.35", "Co 1.35 -1.35 1.35"]}, "Bader_charges_and_volumes_in_PBEsol": "Ge +0.22 e and 13.9 Å³; the perfect host's Co -1.17 e and 13.5 Å³; the perfect host's Si +0.58 e and 12.0 Å³", "elastic_dipole_eV": {"PBEsol": [3.3, 3.3, 3.3, 0.0, 0.0, 0.0], "r²SCAN": [3.4, 3.4, 3.4, 0.0, 0.0, 0.0], "RPBE": [3.4, 3.4, 3.4, 0.0, 0.0, 0.0]}, "relaxation_volume_Å3": {"PBEsol": 2.7, "r²SCAN": 2.8, "RPBE": 3.2}, "slopes_of_the_formation_energy": {"meV_per_%_of_biaxial_strain": {"(0 0 1)": {"PBEsol": -25, "r²SCAN": -27, "RPBE": -26}}, "meV_per_%_of_strain_under_uniaxial_stress": {"[1 0 0]": {"PBEsol": -8, "r²SCAN": -8, "RPBE": -8}}}, "agreement_of_the_methods": "Each of the defect's volumes and slopes has 3 methods. Of the 3 that aren't close to zero, they agree on every sign, and their range is a median 6% of the largest size.", "series_in_PBEsol": {"hydrostatic_pressure": {"volume_change_%": [-1.5, 0.0, 1.5], "pressure_GPa": [3.02, 0.0, -2.81], "defect": {"change_in_formation_energy_meV": [50, 0, -48], "mean_distance_from_Ge_to_its_4_nearest_Co_Å": [2.324, 2.336, 2.348]}}, "biaxial_strain_on_(0 0 1)": {"strain_%": [-2.0, -1.0, 0.0, 1.0, 2.0], "stress_GPa": [-4.57, -2.27, 0.0, 2.28, 4.63], "volume_change_per_unit_strain": 0.78, "defect": {"change_in_formation_energy_meV": [53, 26, 0, -25, -49], "mean_distance_from_Ge_to_its_4_nearest_Co_Å": [2.323, 2.33, 2.336, 2.342, 2.349]}}, "uniaxial_stress_along_[1 0 0]": {"strain_%": [-1.0, 0.0, 1.0], "stress_GPa": [-1.47, 0.0, 1.36], "volume_change_per_unit_strain": 0.24, "defect": {"change_in_formation_energy_meV": [8, 0, -8], "mean_distance_from_Ge_to_its_4_nearest_Co_Å": [2.334, 2.336, 2.338]}}}, "run_times": ["PBEsol relaxation, in the DFT code (96 atoms): 19 s on 16 vCPUs (AMD EPYC).", "PBEsol relaxation and search for lower states of the perfect supercell, in the DFT code (96 atoms): 55 s on 16 vCPUs (AMD EPYC).", "PBEsol relaxation and search for lower states, in the DFT code (96 atoms): 155 s on 16 vCPUs (AMD EPYC).", "PBEsol relaxations and searches for lower states under strain of the perfect supercell, in the DFT code, 3 runs (96 atoms): 101 to 382 s each on 16 vCPUs (AMD EPYC).", "PBEsol relaxations and searches for lower states under strain, in the DFT code, 3 runs (96 atoms): 209 to 683 s each on 16 vCPUs (AMD EPYC).", "r²SCAN relaxation and search for lower states of the perfect supercell, in the DFT code (96 atoms): 144 s on 16 vCPUs (AMD EPYC).", "r²SCAN relaxation and search for lower states, in the DFT code (96 atoms): 363 s on 16 vCPUs (AMD EPYC).", "RPBE relaxation and search for lower states of the perfect supercell, in the DFT code (96 atoms): 84 s on 16 vCPUs (AMD EPYC).", "RPBE relaxation and search for lower states, in the DFT code (96 atoms): 153 s on 16 vCPUs (AMD EPYC)."]}